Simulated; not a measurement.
{"formula": "ThRh2Cd", "space_group": "P4/mmm", "property": "relaxed structure and formation energy", "method": {"name": "r²SCAN", "program": "our DFT code", "known_error": "On alloys and other crystals with few anions or none in our tests, it missed measured formation enthalpies by 0.05 eV per atom and volumes by 1.5% on average. Its competing phases and elements may have used any of our builds. Put on one zero, their energies agreed within 0.13 meV per atom in nine of ten, but about one magnetic run in fifty ended in another state."}, "notes": ["A learned potential took the relaxation's first steps, and DFT finished it. No distortion of lower symmetry was looked for, except any that an order of spins or orbitals brings, so the crystal may be unstable against one.", "The values with spin–orbit coupling rest on a further run, with no atom moved. All the others leave it out. In our tests on ThN and ThTe, the coupling raised the formation energy by 0.01 eV per atom in our DFT code, but by 0.06 and 0.03 in VASP.", "The hull is built from a list of measured and predicted phases of these elements, in the same method. Most of those were relaxed by a learned potential and then loosely by DFT, which in a few left the potential's cell as it was.", "In our tests the cohesive energies of 22 transition metals missed by 0.4 eV per atom on average, and a compound carries its elements' errors in proportion.", "In our tests the cohesive energies of Th to Cm missed by up to 1 eV per atom.", "The states at the Fermi level are averaged over about 0.1 eV.", "The formation energy is relative to fcc Th, fcc Rh and hcp Cd.", "Thorium has no stable isotope, so this crystal is radioactive."], "caution": "Some of these results are doubtful; see the notes after them.", "structure": {"cell": {"a": 4.513, "c": 3.727}, "sites": [["Th", "1a", 0, 0, 0], ["Rh", "2e", 0, 0.5, 0.5], ["Cd", "1c", 0.5, 0.5, 0]], "relaxed_in": "r²SCAN", "before_relaxation": {"source": "a calculated one from the Open Quantum Materials Database", "space_group": "P4/mmm", "cell": {"a": 4.54, "c": 3.756}, "sites": [["Th", "1a", 0, 0, 0], ["Rh", "2e", 0, 0.5, 0.5], ["Cd", "1c", 0.5, 0.5, 0]]}}, "values": {"formation_energy_eV_per_atom": -0.712, "energy_above_hull_meV_per_atom": 0, "cohesive_energy_eV_per_atom": 5.18, "band_gap_eV": 0.0, "states_at_fermi_level_per_eV_per_atom": 0.23, "unenhanced_sommerfeld_coefficient_mJ_per_K2_per_mol_of_atoms": 0.53, "density_g_per_cm3": 12.04, "volume_Å3_per_atom": 18.98, "magnetic_order": "none", "formation_energy_with_spin_orbit_eV_per_atom": -0.729, "band_gap_with_spin_orbit_eV": 0.0, "states_at_fermi_level_with_spin_orbit_per_eV_per_atom": 0.19, "dimensions_of_bonding": 3, "is_polar": false, "nearest_neighbours_Å": {"Rh–Cd": 2.93, "Th–Rh": 2.93}, "neighbours": {"Th": "8 Rh at 2.93 Å, 4 Cd at 3.19 Å and 2 Th at 3.73 Å", "Rh": "4 Th at 2.93 Å, 4 Cd at 2.93 Å and 4 Rh at 3.19 Å [cuboctahedron]", "Cd": "8 Rh at 2.93 Å and 4 Th at 3.19 Å [cuboctahedron]"}, "shortest_distances_of_other_pairs_Å": {"Cd–Cd": 3.73}, "lowest_mixture_of_other_formulas": [{"formula": "ThRh2Cd4", "space_group": "P4_2/mnm", "share_of_atoms": 0.438, "formation_energy_eV_per_atom": -0.466, "structure_is_by_analogy": true}, {"formula": "Th2Rh3", "space_group": "Pmma", "share_of_atoms": 0.312, "formation_energy_eV_per_atom": -0.949, "structure_is_by_analogy": true}, {"formula": "ThRh3", "space_group": "Pm-3m", "share_of_atoms": 0.25, "formation_energy_eV_per_atom": -0.734, "structure_is_from": "the Materials Project"}], "energy_above_that_mixture_meV_per_atom": -28}, "notes_on_the_results": {"notes": ["Learned potentials relaxed some other structures of this formula and put them higher, and DFT didn't calculate them, so one may still be lower. The nearest is in space group Fm-3m, and is estimated to lie about 55 meV per atom higher.", "The relaxed crystal is itself among the listed phases, one from OQMD.", "No lower state came from starting with parallel spins.", "Its electrons could fill whole bands, but these overlap the next by at least 1.43 eV."]}, "run_times": {"relaxation_and_ground_state": ["The learned potential PET-MAD, first guess at the structure, which DFT may not use (4 atoms): 13 s on 4 vCPUs (AMD EPYC).", "Our DFT code, r²SCAN single point, 4 runs (4 atoms): from 5 s (108 k-points, spin-polarised) to 8 s (432 k-points, spin-polarised, light settings) on 4 vCPUs (Intel Xeon), summing to 27 s.", "Our DFT code, r²SCAN relaxation (4 atoms, 448 k-points, 6 steps): 25 s on 4 vCPUs (Intel Xeon).", "Our DFT code, r²SCAN relaxation (4 atoms, 2,816 k-points, 3 steps): 13 s on 16 vCPUs (Intel Xeon).", "Our DFT code, r²SCAN single point with band energies (4 atoms, 588 k-points, bands at 270 k-points): 11 s on 4 vCPUs (Intel Xeon).", "Our DFT code, r²SCAN single point with density of states (4 atoms, 2,000 k-points): 21 s on 4 vCPUs (Intel Xeon).", "Our DFT code, r²SCAN+SOC single point with density of states (4 atoms, 2,000 k-points): 9 s on 16 vCPUs (AMD EPYC).", "Together these used 12 vCPU-minutes."]}}